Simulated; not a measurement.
{"formula": "Hf3TaAl2C2", "space_group": "P3m1", "property": "electric field gradients and quadrupole couplings", "method": {"name": "r²SCAN", "program": "dft", "known_error": "In our tests on 74 crystals, 83 quadrupole couplings of various elements lay typically 10% from the measured ones, and within 25% four times in five, though small ones can be far off."}, "notes": ["The gradients are for atoms at rest. Vzz is the tensor's principal value of largest size. A coupling is the size of eQVzz/h, for the isotope's tabulated quadrupole moment Q (Stone, IAEA, INDC(NDS)-0833, 2021). A site's number counts its element's sites in the structure's order.", "Spin–orbit coupling is left out, which can move the gradients at and beside Hf and Ta. In our tests it moved some heavy elements' by next to nothing, and Bi's in Bi₂Se₃ by over half."], "values": {"sites": {"Hf1": {"Vzz_1e21_V_per_m2": 9.06, "asymmetry": 0.0, "isotope": "177Hf", "quadrupole_coupling_size_MHz": 738, "highest_NQR_line_MHz": 158}, "Hf2": {"Vzz_1e21_V_per_m2": 10.8, "asymmetry": 0.0, "isotope": "177Hf", "quadrupole_coupling_size_MHz": 877, "highest_NQR_line_MHz": 188}, "Hf3": {"Vzz_1e21_V_per_m2": 12.8, "asymmetry": 0.0, "isotope": "177Hf", "quadrupole_coupling_size_MHz": 1045, "highest_NQR_line_MHz": 224}, "Ta": {"Vzz_1e21_V_per_m2": 0.57, "asymmetry": 0.0, "isotope": "181Ta", "quadrupole_coupling_size_MHz": 43.7, "highest_NQR_line_MHz": 9.37}, "Al1": {"Vzz_1e21_V_per_m2": -4.71, "asymmetry": 0.0, "Vzz_axis": "along c", "isotope": "27Al", "quadrupole_coupling_size_MHz": 16.7, "highest_NQR_line_MHz": 5.01}, "Al2": {"Vzz_1e21_V_per_m2": -4.87, "asymmetry": 0.0, "Vzz_axis": "along c", "isotope": "27Al", "quadrupole_coupling_size_MHz": 17.2, "highest_NQR_line_MHz": 5.17}, "C1": {"Vzz_1e21_V_per_m2": 0.47, "asymmetry": 0.0}, "C2": {"Vzz_1e21_V_per_m2": 0.12, "asymmetry": 0.0}}}, "structure": {"cell": {"a": 3.205, "c": 14.269}, "sites": [["Hf", "1a", 0, 0, 0], ["Hf", "1a", 0, 0, 0.3291], ["Hf", "1b", "1/3", "2/3", 0.5076], ["Ta", "1b", "1/3", "2/3", 0.8253], ["Al", "1a", 0, 0, 0.671], ["Al", "1b", "1/3", "2/3", 0.1645], ["C", "1c", "2/3", "1/3", 0.4177], ["C", "1c", "2/3", "1/3", 0.9095]], "relaxed_in": "r²SCAN", "starting_structure": "a calculated one, made by putting other elements into a structure from the Materials Project or the Crystallography Open Database and relaxing it with the learned potential PET-OMat"}, "ground_state": {"method": "r²SCAN", "program": "dft", "energy_above_hull_meV_per_atom": 38, "magnetic_order": "none"}, "notes_on_the_results": {"notes": ["By Löwdin's projections, Al1's p orbital along the axis of Vzz holds 1.02 electrons, and the two across it 0.66 each on average; Al2's p orbital along the axis of Vzz holds 1.03 electrons, and the two across it 0.65 each on average. These counts move charge from anions to cations, so they compare only between sites with like neighbours, and to about 0.03 electron. In our tests such counts followed large changes of a gradient, but not always those of about 10%.", "At Hf1, Hf2, Hf3, Ta, C1 and C2, a coarser mesh of k-points may change the gradient by up to a quarter, or by 0.04 × 10²¹ V/m² where it is small."]}, "run_times": {"this_property": ["r²SCAN single point with electric field gradients, 2 runs (8 atoms): 18 s (1,800 k-points) and 32 s (3,528 k-points) on 16 vCPUs (AMD EPYC).", "r²SCAN single point (8 atoms, 900 k-points): 36 s on 4 vCPUs (AMD EPYC).", "Together these used 16 vCPU-minutes."]}}